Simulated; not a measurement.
{"material": "Sb(0001) on Ca-ended CaTiO₃(010) (orthorhombic perovskite structure)", "family": "metal films on oxides and halides", "design": {"metal": "Sb(0001)", "substrate": "CaTiO3(010):Ca"}, "interface": "Sb(0001) on Ca-ended CaTiO₃(010) (orthorhombic perovskite structure)", "metal_structure": "α-arsenic", "model": "A clean film on a clean face, at 0 K. It is strained to a common cell with at least six of its atoms to a layer, and never to a smaller one or a multiple of that, even where the two lattices match, so it usually meets the face at many different sites. The work of adhesion is the work to part them, or twice the metal's surface energy if that is less. The contact angle follows from it by the Young–Dupré equation.", "method": "r²SCAN+rVV10 with PAW at 450 eV, in the DFT code. The learned potential PET-MAD searched for the face's reconstruction and the film's placing, and DFT relaxed the lowest that it found, with the ceramic's lower half held and the film's outer layers rigid. There is no dipole correction. Each material's crystal and surface energy, and an insulator's band edges, were calculated once beforehand, and aren't among this design's timed runs.", "check_against_measurements": {"summary": "The work of adhesion was compared with published wetting, mostly read at second hand (Harding 1970, Ogino 1973, Li 1992, Gladkikh 2015, and others). Nearly all is of liquid drops, whose works were divided by 0.78, the median ratio of the liquids' measured tensions to the calculated surface energies. On 46 pairs, changes were 0.73 J/m² off, against 0.84 for predicting none, but changes of substrate alone were no better than predicting none, and Fe, Co and Ni on silica came out about 1 J/m² too low. So the least change is supported only for a change of metal. A single contact angle, fitted to all pairs, does better, at 0.60. Pairs that reacted in the laboratory were left out, though some are allowed here, such as Ti on MgO. The angle was not scored, and the height and the barrier are unchecked. Three pairs that were found later, on Y₂O₃ and BaTiO₃, were missed by 0.4 to 0.6 J/m², and leave those figures nearly as they are. Only 16 of the listed crystals were compared, so the rest are unchecked, as are films of Sb, Bi and compounds.", "properties": {"work of adhesion": {"bar": "missed, with an error in a change of 0.73 J/m² where at most 0.45 was allowed, and 73% of signs right where 80% were needed", "least_change_taken_as_resolved": "0.8 J/m²"}}, "failed": {"a work of adhesion's change between two substrates": "an error in a change of 0.68 J/m², against a bar of 0.45 and 0.60 for predicting no change"}}, "warnings": ["This face's ending names its highest atoms, or an ionic crystal's highest cation, which needn't make up its whole outer plane.", "There is no Hubbard U, and no spin unless the metal is a magnet, so electrons that pass to the oxide's cations are poorly described."], "work_of_adhesion_J_per_m2": 0.37, "work_to_part_J_per_m2": 0.37, "work_to_part_before_sides_relax_J_per_m2": 0.38, "work_to_part_by_PET_MAD_J_per_m2": 0.31, "given_back_as_sides_relax_J_per_m2": {"film": 0.0, "ceramic": 0.01}, "contact_angle_degrees": 77, "metal_surface_energy_J_per_m2": 0.3, "ceramic_surface_energy_mean_of_both_faces_J_per_m2": 1.47, "in_the_top_angstrom_of_a_cell_of_the_bare_face": "2 O and 2 Ca", "area_angstrom2": 145.4, "film_principal_strains": [0.0189, -0.0225], "angle_as_laid_between_film_shortest_in_plane_bond_and_face_shortest_repeat_degrees": 16.2, "k_mesh": [4, 2, 1], "electron_barrier_with_HSE06_edges_eV": 2.37, "ceramic_HSE06_gap_on_its_mesh_eV": 3.94, "barrier_range_over_the_middle_atoms_eV": 0.25, "barrier_definition": "The bulk's HSE06 conduction edge, lined up on the electrostatic potential at the slab's middle atoms, less the slab's r²SCAN+rVV10 Fermi level. The range is the span of those atoms' line-ups. That span is between single sites of a thin, relaxed slab, and isn't the mean's error. In 173 test designs the innermost atoms alone moved the mean by at most about 0.25 eV.", "bulk_HSE06_and_r2SCAN_edges_seconds_on_16_CPUs": 83, "crystals": ["CaTiO₃ is indexed in Pnma, with a = 5.435 Å, b = 7.608 Å, c = 5.350 Å, as DFT relaxed it. It started from the Crystallography Open Database's entry 1567488, which PET-MAD relaxed first.", "Sb is indexed in R-3m, with a = 4.328 Å, c = 11.344 Å, as DFT relaxed it. It started from the Crystallography Open Database's entry 9009655, which PET-MAD relaxed first."], "structure_relaxed_by_PET_MAD": {"cell_angstrom": [[5.35, 5.435, 0.0], [-16.051, 10.869, 0.0], [0.0, 0.0, 37.073]], "elements": ["Ca", "Ca", "Ca", "Ca", "Ca", "Ca", "Ca", "Ca", "Ca", "Ca", "O", "O", "O", "O", "O", "O", "O", "O", "O", "O", "O", "O", "O", "O", "O", "O", "O", "O", "O", "O", "Ti", "Ti", "Ti", "Ti", "Ti", "Ti", "Ti", "Ti", "Ti", "Ti", "O", "O", "O", "O", "O", "O", "O", "O", "O", "O", "Ca", "Ca", "Ca", "Ca", "Ca", "Ca", "Ca", "Ca", "Ca", "Ca", "O", "O", "O", "O", "O", "O", "O", "O", "O", "O", "O", "O", "O", "O", "O", "O", "O", "O", "O", "O", "Ti", "Ti", "Ti", "Ti", "Ti", "Ti", "Ti", "Ti", "Ti", "Ti", "O", "O", "O", "O", "O", "O", "O", "O", "O", "O", "Ca", "Ca", "Ca", "Ca", "Ca", "Ca", "Ca", "Ca", "Ca", "Ca", "O", "O", "O", "O", "O", "O", "O", "O", "O", "O", "O", "O", "O", "O", "O", "O", "O", "O", "O", "O", "Ti", "Ti", "Ti", "Ti", "Ti", "Ti", "Ti", "Ti", "Ti", "Ti", "O", "O", "O", "O", "O", "O", "O", "O", "O", "O", "Ca", "Ca", "Ca", "Ca", "Ca", "Ca", "Ca", "Ca", "Ca", "Ca", "O", "O", "O", "O", "O", "O", "O", "O", "O", "O", "O", "O", "O", "O", "O", "O", "O", "O", "O", "O", "Ti", "Ti", "Ti", "Ti", "Ti", "Ti", "Ti", "Ti", "Ti", "Ti", "O", "O", "O", "O", "O", "O", "O", "O", "O", "O", "Sb", "Sb", "Sb", "Sb", "Sb", "Sb", "Sb", "Sb", "Sb", "Sb", "Sb", "Sb", "Sb", "Sb", "Sb", "Sb", "Sb", "Sb", "Sb", "Sb", "Sb", "Sb", "Sb", "Sb", "Sb", "Sb", "Sb", "Sb", "Sb", "Sb", "Sb", "Sb", "Sb", "Sb", "Sb", "Sb", "Sb", "Sb", "Sb", "Sb", "Sb", "Sb", "Sb", "Sb", "Sb", "Sb", "Sb", "Sb", "Sb", "Sb", "Sb", "Sb", "Sb", "Sb"], "positions_angstrom": [[-7.954, 10.598, 18.997], [-2.624, 5.175, 19.002], [-2.61, 10.611, 18.992], [-13.319, 10.611, 19.002], [2.748, 5.17, 18.995], [-10.773, 7.903, 18.993], [-0.052, 7.884, 18.994], [-5.41, 7.871, 18.992], [-10.746, 13.3, 19.002], [-0.08, 2.462, 18.997], [-7.669, 8.264, 19.121], [-2.339, 2.846, 19.123], [-2.306, 8.283, 19.118], [-7.678, 13.722, 19.122], [-13.0, 13.706, 19.124], [-5.706, 5.558, 19.115], [4.997, 5.581, 19.125], [-0.372, 5.559, 19.123], [-5.707, 11.015, 19.124], [-11.065, 10.978, 19.12], [-9.105, 6.54, 17.505], [1.59, 6.54, 17.521], [-3.757, 6.546, 17.52], [-9.108, 11.975, 17.528], [-14.455, 11.979, 17.514], [-9.615, 9.26, 17.514], [-4.271, 3.826, 17.508], [-4.269, 9.261, 17.528], [-9.625, 14.695, 17.522], [1.085, 3.825, 17.529], [-8.017, 8.096, 17.3], [-2.67, 2.664, 17.3], [-2.662, 8.099, 17.306], [-8.018, 13.534, 17.304], [-13.362, 13.532, 17.311], [-10.712, 10.812, 17.302], [-5.362, 5.377, 17.295], [-5.357, 10.817, 17.307], [-10.709, 16.252, 17.306], [-0.012, 5.38, 17.308], [-6.946, 9.782, 16.967], [-1.598, 4.343, 16.96], [-1.596, 9.78, 16.946], [-12.297, 9.776, 16.951], [3.754, 4.35, 16.961], [-6.428, 7.064, 16.954], [-1.082, 1.632, 16.96], [-1.081, 7.06, 16.952], [-6.435, 12.498, 16.956], [-11.776, 12.494, 16.957], [-7.994, 5.654, 15.291], [2.71, 5.652, 15.297], [-2.635, 5.656, 15.299], [-7.987, 11.089, 15.302], [-13.34, 11.091, 15.296], [-5.384, 8.37, 15.296], [-0.031, 2.933, 15.297], [-0.037, 8.372, 15.292], [-10.736, 8.372, 15.295], [-10.739, 13.807, 15.297], [-8.42, 8.05, 15.292], [-3.074, 2.609, 15.293], [-3.072, 8.048, 15.294], [-8.427, 13.479, 15.295], [2.285, 2.616, 15.295], [-10.304, 10.764, 15.294], [-4.951, 5.333, 15.292], [-4.96, 10.763, 15.296], [-15.658, 10.768, 15.297], [0.393, 5.326, 15.296], [-6.466, 7.008, 13.693], [-1.115, 1.573, 13.694], [-1.115, 7.006, 13.693], [-6.466, 12.442, 13.694], [-11.816, 12.442, 13.693], [-6.913, 9.726, 13.692], [-1.562, 4.29, 13.694], [-1.56, 9.725, 13.692], [-12.262, 9.724, 13.694], [3.79, 4.291, 13.692], [-10.688, 10.891, 13.439], [-5.337, 5.456, 13.437], [-5.341, 10.891, 13.439], [0.012, 0.022, 13.439], [0.012, 5.455, 13.44], [-8.039, 8.173, 13.436], [-2.688, 2.737, 13.437], [-2.689, 8.173, 13.438], [-8.04, 13.608, 13.439], [2.662, 2.738, 13.438], [-9.587, 9.281, 13.089], [-4.237, 3.846, 13.089], [-4.236, 9.282, 13.09], [-9.587, 14.717, 13.09], [1.114, 3.846, 13.091], [-9.141, 6.564, 13.091], [1.56, 6.563, 13.09], [-3.791, 6.566, 13.087], [-9.142, 11.999, 13.088], [-14.491, 11.999, 13.091], [-8.072, 10.641, 11.477], [-2.721, 5.206, 11.477], [-2.721, 10.641, 11.477], [-13.422, 10.641, 11.477], [2.629, 5.206, 11.477], [-10.655, 7.923, 11.477], [0.046, 7.923, 11.477], [-5.304, 7.923, 11.477], [-10.655, 13.358, 11.477], [0.046, 2.489, 11.477], [-7.612, 8.255, 11.477], [-2.262, 2.82, 11.477], [-2.262, 8.255, 11.477], [-7.612, 13.689, 11.477], [-12.963, 13.689, 11.477], [-5.764, 5.537, 11.477], [4.937, 5.537, 11.477], [-0.414, 5.537, 11.477], [-5.764, 10.972, 11.477], [-11.115, 10.972, 11.477], [-9.155, 6.61, 9.913], [1.546, 6.61, 9.913], [-3.805, 6.61, 9.913], [-9.155, 12.044, 9.913], [-14.506, 12.044, 9.913], [-9.571, 9.327, 9.913], [-4.22, 3.892, 9.913], [-4.22, 9.327, 9.913], [-9.571, 14.761, 9.913], [1.13, 3.892, 9.913], [-8.01, 8.082, 9.607], [-2.66, 2.648, 9.607], [-2.66, 8.082, 9.607], [-8.01, 13.517, 9.607], [-13.361, 13.517, 9.607], [-10.715, 10.8, 9.607], [-5.365, 5.365, 9.607], [-5.365, 10.8, 9.607], [-10.715, 16.234, 9.607], [-0.014, 5.365, 9.607], [-6.899, 9.744, 9.255], [-1.549, 4.309, 9.255], [-1.549, 9.744, 9.255], [-12.25, 9.744, 9.255], [3.802, 4.309, 9.255], [-6.476, 7.027, 9.255], [-1.126, 1.592, 9.255], [-1.126, 7.027, 9.255], [-6.476, 12.461, 9.255], [-11.827, 12.461, 9.255], [-7.931, 5.608, 7.539], [2.77, 5.608, 7.539], [-2.58, 5.608, 7.539], [-7.931, 11.042, 7.539], [-13.281, 11.042, 7.539], [-5.445, 8.325, 7.539], [-0.094, 2.89, 7.539], [-0.094, 8.325, 7.539], [-10.795, 8.325, 7.539], [-10.795, 13.76, 7.539], [-8.463, 8.073, 7.677], [-3.112, 2.638, 7.677], [-3.112, 8.073, 7.677], [-8.463, 13.508, 7.677], [2.238, 2.638, 7.677], [-10.263, 10.79, 7.677], [-4.913, 5.356, 7.677], [-4.913, 10.79, 7.677], [-15.614, 10.79, 7.677], [0.438, 5.356, 7.677], [-6.558, 6.86, 6.039], [-1.208, 1.426, 6.039], [-1.208, 6.86, 6.039], [-6.558, 12.295, 6.039], [-11.909, 12.295, 6.039], [-6.817, 9.578, 6.039], [-1.466, 4.143, 6.039], [-1.466, 9.578, 6.039], [-12.167, 9.578, 6.039], [3.884, 4.143, 6.039], [-10.6, 10.95, 5.876], [-5.249, 5.515, 5.876], [-5.249, 10.95, 5.876], [-15.95, 10.95, 5.876], [0.102, 5.515, 5.876], [-8.126, 8.232, 5.876], [-2.776, 2.798, 5.876], [-2.776, 8.232, 5.876], [-8.126, 13.667, 5.876], [2.575, 2.798, 5.876], [-9.534, 9.316, 5.5], [-4.183, 3.882, 5.5], [-4.183, 9.316, 5.5], [-9.534, 14.751, 5.5], [1.167, 3.882, 5.5], [-9.192, 6.599, 5.5], [1.509, 6.599, 5.5], [-3.841, 6.599, 5.5], [-9.192, 12.033, 5.5], [-14.542, 12.033, 5.5], [-12.73, 15.516, 22.357], [-15.66, 18.538, 22.353], [-18.666, 21.566, 22.382], [-21.6, 24.572, 22.362], [-8.548, 16.728, 22.339], [-11.505, 19.719, 22.33], [-14.497, 22.748, 22.298], [-22.832, 20.333, 22.324], [-25.778, 23.358, 22.31], [-13.264, 17.943, 23.856], [-16.241, 20.962, 23.83], [-19.217, 23.985, 23.874], [-22.188, 27.005, 23.82], [-9.117, 19.147, 23.856], [-17.431, 16.736, 23.809], [-20.41, 19.748, 23.833], [-23.368, 22.777, 23.831], [-10.292, 14.921, 23.817], [-12.011, 13.134, 26.281], [-14.984, 16.153, 26.281], [-17.956, 19.172, 26.281], [-20.929, 22.191, 26.281], [-23.901, 25.21, 26.281], [-10.822, 17.36, 26.281], [-13.795, 20.38, 26.281], [-16.767, 23.399, 26.281], [-19.74, 26.418, 26.281], [-12.606, 15.549, 27.791], [-15.578, 18.568, 27.791], [-18.551, 21.587, 27.791], [-21.523, 24.607, 27.791], [-8.444, 16.757, 27.791], [-11.417, 19.776, 27.791], [-14.389, 22.795, 27.791], [-22.712, 20.38, 27.791], [-25.685, 23.399, 27.791], [-13.2, 17.964, 30.062], [-16.173, 20.984, 30.062], [-19.145, 24.003, 30.062], [-22.118, 27.022, 30.062], [-9.039, 19.172, 30.062], [-17.362, 16.757, 30.062], [-20.334, 19.776, 30.062], [-23.307, 22.795, 30.062], [-10.228, 14.945, 30.062], [-12.011, 13.134, 31.573], [-14.984, 16.153, 31.573], [-17.956, 19.172, 31.573], [-20.929, 22.191, 31.573], [-23.901, 25.21, 31.573], [-10.822, 17.36, 31.573], [-13.795, 20.38, 31.573], [-16.767, 23.399, 31.573], [-19.74, 26.418, 31.573]]}, "structure_relaxed_by_DFT": {"cell_angstrom": [[5.35, 5.435, 0.0], [-16.051, 10.869, 0.0], [0.0, 0.0, 37.073]], "elements": ["Ca", "Ca", "Ca", "Ca", "Ca", "Ca", "Ca", "Ca", "Ca", "Ca", "O", "O", "O", "O", "O", "O", "O", "O", "O", "O", "O", "O", "O", "O", "O", "O", "O", "O", "O", "O", "Ti", "Ti", "Ti", "Ti", "Ti", "Ti", "Ti", "Ti", "Ti", "Ti", "O", "O", "O", "O", "O", "O", "O", "O", "O", "O", "Ca", "Ca", "Ca", "Ca", "Ca", "Ca", "Ca", "Ca", "Ca", "Ca", "O", "O", "O", "O", "O", "O", "O", "O", "O", "O", "O", "O", "O", "O", "O", "O", "O", "O", "O", "O", "Ti", "Ti", "Ti", "Ti", "Ti", "Ti", "Ti", "Ti", "Ti", "Ti", "O", "O", "O", "O", "O", "O", "O", "O", "O", "O", "Ca", "Ca", "Ca", "Ca", "Ca", "Ca", "Ca", "Ca", "Ca", "Ca", "O", "O", "O", "O", "O", "O", "O", "O", "O", "O", "O", "O", "O", "O", "O", "O", "O", "O", "O", "O", "Ti", "Ti", "Ti", "Ti", "Ti", "Ti", "Ti", "Ti", "Ti", "Ti", "O", "O", "O", "O", "O", "O", "O", "O", "O", "O", "Ca", "Ca", "Ca", "Ca", "Ca", "Ca", "Ca", "Ca", "Ca", "Ca", "O", "O", "O", "O", "O", "O", "O", "O", "O", "O", "O", "O", "O", "O", "O", "O", "O", "O", "O", "O", "Ti", "Ti", "Ti", "Ti", "Ti", "Ti", "Ti", "Ti", "Ti", "Ti", "O", "O", "O", "O", "O", "O", "O", "O", "O", "O", "Sb", "Sb", "Sb", "Sb", "Sb", "Sb", "Sb", "Sb", "Sb", "Sb", "Sb", "Sb", "Sb", "Sb", "Sb", "Sb", "Sb", "Sb", "Sb", "Sb", "Sb", "Sb", "Sb", "Sb", "Sb", "Sb", "Sb", "Sb", "Sb", "Sb", "Sb", "Sb", "Sb", "Sb", "Sb", "Sb", "Sb", "Sb", "Sb", "Sb", "Sb", "Sb", "Sb", "Sb", "Sb", "Sb", "Sb", "Sb", "Sb", "Sb", "Sb", "Sb", "Sb", "Sb"], "positions_angstrom": [[-7.959, 10.601, 18.923], [-2.608, 5.166, 18.927], [-2.603, 10.606, 18.917], [-13.304, 10.601, 18.926], [2.747, 5.169, 18.919], [-10.78, 7.887, 18.919], [-0.077, 7.885, 18.923], [-5.429, 7.878, 18.923], [-10.774, 13.31, 18.925], [-0.084, 2.45, 18.924], [-7.694, 8.266, 19.113], [-2.353, 2.838, 19.116], [-2.34, 8.275, 19.115], [-7.697, 13.708, 19.116], [-13.034, 13.704, 19.116], [-5.69, 5.554, 19.112], [5.009, 5.562, 19.116], [-0.346, 5.551, 19.118], [-5.697, 10.992, 19.118], [-11.041, 10.978, 19.114], [-9.114, 6.538, 17.478], [1.588, 6.536, 17.481], [-3.76, 6.538, 17.484], [-9.111, 11.971, 17.486], [-14.46, 11.972, 17.482], [-9.623, 9.254, 17.477], [-4.276, 3.819, 17.477], [-4.277, 9.253, 17.484], [-9.628, 14.688, 17.482], [1.078, 3.818, 17.486], [-8.029, 8.092, 17.262], [-2.679, 2.658, 17.263], [-2.676, 8.092, 17.269], [-8.028, 13.527, 17.266], [-13.377, 13.526, 17.27], [-10.707, 10.808, 17.265], [-5.356, 5.374, 17.264], [-5.357, 10.809, 17.267], [-10.706, 16.244, 17.267], [-0.007, 5.375, 17.269], [-6.952, 9.781, 16.949], [-1.602, 4.346, 16.951], [-1.6, 9.781, 16.942], [-12.302, 9.779, 16.945], [3.751, 4.348, 16.946], [-6.434, 7.064, 16.947], [-1.085, 1.63, 16.948], [-1.085, 7.062, 16.947], [-6.438, 12.497, 16.945], [-11.782, 12.497, 16.949], [-7.998, 5.656, 15.264], [2.703, 5.656, 15.266], [-2.643, 5.659, 15.268], [-7.995, 11.093, 15.267], [-13.347, 11.092, 15.267], [-5.385, 8.373, 15.267], [-0.032, 2.938, 15.268], [-0.037, 8.376, 15.268], [-10.736, 8.374, 15.267], [-10.738, 13.811, 15.269], [-8.417, 8.05, 15.29], [-3.069, 2.616, 15.292], [-3.068, 8.051, 15.292], [-8.422, 13.485, 15.292], [2.286, 2.617, 15.293], [-10.313, 10.768, 15.291], [-4.961, 5.336, 15.291], [-4.966, 10.767, 15.293], [-15.664, 10.771, 15.293], [0.385, 5.33, 15.294], [-6.465, 7.012, 13.686], [-1.114, 1.578, 13.687], [-1.114, 7.012, 13.689], [-6.465, 12.447, 13.688], [-11.815, 12.447, 13.687], [-6.915, 9.73, 13.687], [-1.564, 4.295, 13.688], [-1.562, 9.729, 13.688], [-12.265, 9.729, 13.688], [3.787, 4.296, 13.688], [-10.696, 10.886, 13.412], [-5.345, 5.452, 13.411], [-5.347, 10.886, 13.412], [0.004, 0.017, 13.412], [0.004, 5.451, 13.413], [-8.033, 8.169, 13.41], [-2.683, 2.735, 13.411], [-2.684, 8.168, 13.412], [-8.035, 13.604, 13.412], [2.667, 2.734, 13.412], [-9.591, 9.278, 13.089], [-4.24, 3.844, 13.088], [-4.24, 9.279, 13.091], [-9.591, 14.714, 13.09], [1.11, 3.843, 13.091], [-9.138, 6.561, 13.09], [1.563, 6.56, 13.091], [-3.787, 6.562, 13.088], [-9.138, 11.995, 13.09], [-14.488, 11.996, 13.09], [-8.072, 10.641, 11.477], [-2.721, 5.206, 11.477], [-2.721, 10.641, 11.477], [-13.422, 10.641, 11.477], [2.629, 5.206, 11.477], [-10.655, 7.923, 11.477], [0.046, 7.923, 11.477], [-5.304, 7.923, 11.477], [-10.655, 13.358, 11.477], [0.046, 2.489, 11.477], [-7.612, 8.255, 11.477], [-2.262, 2.82, 11.477], [-2.262, 8.255, 11.477], [-7.612, 13.689, 11.477], [-12.963, 13.689, 11.477], [-5.764, 5.537, 11.477], [4.937, 5.537, 11.477], [-0.414, 5.537, 11.477], [-5.764, 10.972, 11.477], [-11.115, 10.972, 11.477], [-9.155, 6.61, 9.913], [1.546, 6.61, 9.913], [-3.805, 6.61, 9.913], [-9.155, 12.044, 9.913], [-14.506, 12.044, 9.913], [-9.571, 9.327, 9.913], [-4.22, 3.892, 9.913], [-4.22, 9.327, 9.913], [-9.571, 14.761, 9.913], [1.13, 3.892, 9.913], [-8.01, 8.082, 9.607], [-2.66, 2.648, 9.607], [-2.66, 8.082, 9.607], [-8.01, 13.517, 9.607], [-13.361, 13.517, 9.607], [-10.715, 10.8, 9.607], [-5.365, 5.365, 9.607], [-5.365, 10.8, 9.607], [-10.715, 16.234, 9.607], [-0.014, 5.365, 9.607], [-6.899, 9.744, 9.255], [-1.549, 4.309, 9.255], [-1.549, 9.744, 9.255], [-12.25, 9.744, 9.255], [3.802, 4.309, 9.255], [-6.476, 7.027, 9.255], [-1.126, 1.592, 9.255], [-1.126, 7.027, 9.255], [-6.476, 12.461, 9.255], [-11.827, 12.461, 9.255], [-7.931, 5.608, 7.539], [2.77, 5.608, 7.539], [-2.58, 5.608, 7.539], [-7.931, 11.042, 7.539], [-13.281, 11.042, 7.539], [-5.445, 8.325, 7.539], [-0.094, 2.89, 7.539], [-0.094, 8.325, 7.539], [-10.795, 8.325, 7.539], [-10.795, 13.76, 7.539], [-8.463, 8.073, 7.677], [-3.112, 2.638, 7.677], [-3.112, 8.073, 7.677], [-8.463, 13.508, 7.677], [2.238, 2.638, 7.677], [-10.263, 10.79, 7.677], [-4.913, 5.356, 7.677], [-4.913, 10.79, 7.677], [-15.614, 10.79, 7.677], [0.438, 5.356, 7.677], [-6.558, 6.86, 6.039], [-1.208, 1.426, 6.039], [-1.208, 6.86, 6.039], [-6.558, 12.295, 6.039], [-11.909, 12.295, 6.039], [-6.817, 9.578, 6.039], [-1.466, 4.143, 6.039], [-1.466, 9.578, 6.039], [-12.167, 9.578, 6.039], [3.884, 4.143, 6.039], [-10.6, 10.95, 5.876], [-5.249, 5.515, 5.876], [-5.249, 10.95, 5.876], [-15.95, 10.95, 5.876], [0.102, 5.515, 5.876], [-8.126, 8.232, 5.876], [-2.776, 2.798, 5.876], [-2.776, 8.232, 5.876], [-8.126, 13.667, 5.876], [2.575, 2.798, 5.876], [-9.534, 9.316, 5.5], [-4.183, 3.882, 5.5], [-4.183, 9.316, 5.5], [-9.534, 14.751, 5.5], [1.167, 3.882, 5.5], [-9.192, 6.599, 5.5], [1.509, 6.599, 5.5], [-3.841, 6.599, 5.5], [-9.192, 12.033, 5.5], [-14.542, 12.033, 5.5], [-12.713, 15.518, 22.328], [-15.653, 18.54, 22.342], [-18.645, 21.576, 22.352], [-21.599, 24.583, 22.343], [-8.543, 16.744, 22.328], [-11.504, 19.734, 22.306], [-14.488, 22.757, 22.284], [-22.816, 20.336, 22.291], [-25.771, 23.358, 22.294], [-13.255, 17.944, 23.844], [-16.232, 20.969, 23.825], [-19.206, 23.994, 23.857], [-22.186, 27.012, 23.819], [-9.114, 19.158, 23.851], [-17.432, 16.733, 23.806], [-20.408, 19.751, 23.814], [-23.367, 22.767, 23.814], [-10.292, 14.92, 23.81], [-12.008, 13.137, 26.212], [-14.98, 16.156, 26.212], [-17.953, 19.175, 26.212], [-20.926, 22.195, 26.212], [-23.898, 25.214, 26.212], [-10.819, 17.364, 26.212], [-13.792, 20.383, 26.212], [-16.764, 23.402, 26.212], [-19.736, 26.422, 26.212], [-12.602, 15.552, 27.722], [-15.575, 18.572, 27.722], [-18.547, 21.591, 27.722], [-21.52, 24.61, 27.722], [-8.441, 16.76, 27.722], [-11.414, 19.779, 27.722], [-14.386, 22.798, 27.722], [-22.709, 20.383, 27.722], [-25.681, 23.402, 27.722], [-13.197, 17.968, 29.993], [-16.169, 20.987, 29.993], [-19.142, 24.006, 29.993], [-22.114, 27.026, 29.993], [-9.035, 19.175, 29.993], [-17.358, 16.76, 29.993], [-20.331, 19.779, 29.993], [-23.303, 22.798, 29.993], [-10.224, 14.948, 29.993], [-12.008, 13.137, 31.504], [-14.98, 16.156, 31.504], [-17.953, 19.175, 31.504], [-20.926, 22.195, 31.504], [-23.898, 25.214, 31.504], [-10.819, 17.364, 31.504], [-13.792, 20.383, 31.504], [-16.764, 23.402, 31.504], [-19.736, 26.422, 31.504]]}, "run_times": ["search of a film's placings with PET-MAD (254 atoms): 247 s on 16 vCPUs (AMD EPYC).", "r²SCAN+rVV10 relaxation of a slab, 3 runs (200 to 254 atoms): 271 to 906 s each on 60 vCPUs (AMD EPYC, Intel Xeon).", "r²SCAN+rVV10 relaxation of a slab, 2 runs (54 atoms): 70 to 126 s each on 16 vCPUs (AMD EPYC).", "r²SCAN+rVV10 levels of a slab (254 atoms): 485 s on 60 vCPUs (Intel Xeon)."]}